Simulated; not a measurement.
{"material": "amorphous Si₉₄Mg₆ oxide", "nominal_atomic_percent": {"Mg": 2.04, "O": 65.99, "Si": 31.97}, "how_its_cells_were_made": "The learned potential PET-MAD-S 1.6 cooled 6 melts of about 100 atoms (starting temperature 4000 to 4500 K) at 88 to 99 K/ps, with its pressure corrected to DFT's, to 45% of their starting temperature, and then to 300 K in a few ps. VASP, in r²SCAN+rVV10 without spin, then relaxed each glass's atoms and volume at 0 K. Springs kept the hot anions from pairing. So fast a quench leaves more disorder than a real glass has, and the composition may really crystallise or unmix.", "cell": "Number 1 of 6. One cell's values scatter about the glass's.", "atoms_in_the_cell": {"Mg": 2, "O": 66, "Si": 32}, "structure": {"method": "A learned potential's quench, last relaxed in r²SCAN+rVV10 by our DFT code.", "cubic_cell_side_angstrom": 11.336, "positions_angstrom": {"Mg": [[2.38, 3.68, 8.91], [11.02, 1.67, 7.84]], "O": [[9.25, 0.84, 1.24], [6.78, 0.79, 8.15], [8.06, 5.99, 6.02], [2.81, 5.77, 1.01], [2.28, 4.24, 5.47], [2.81, 1.6, 0.25], [7.33, 10.27, 3.86], [0.57, 0.47, 1.14], [7.54, 0.44, 10.6], [7.6, 10.0, 1.24], [6.72, 2.97, 3.33], [5.85, 10.13, 9.36], [7.93, 5.78, 1.43], [1.56, 2.57, 7.43], [3.2, 1.86, 5.36], [4.73, 6.33, 10.6], [5.28, 6.28, 1.8], [11.27, 8.79, 9.77], [7.27, 5.4, 10.3], [6.83, 5.64, 3.78], [5.0, 2.82, 1.12], [8.62, 1.27, 3.98], [3.94, 3.49, 7.38], [3.73, 3.54, 10.19], [3.46, 6.36, 6.54], [3.41, 8.72, 5.64], [4.79, 8.38, 7.75], [10.82, 7.96, 3.68], [4.76, 1.32, 3.34], [9.12, 2.09, 7.64], [10.25, 5.56, 4.44], [0.14, 4.01, 9.26], [9.56, 4.51, 11.1], [2.94, 10.64, 1.41], [5.07, 1.22, 10.27], [9.31, 9.85, 8.44], [6.99, 1.96, 5.86], [10.76, 2.14, 10.8], [3.14, 10.88, 4.39], [5.45, 5.51, 8.32], [0.59, 6.74, 11.24], [5.17, 9.66, 2.45], [10.01, 10.4, 3.98], [6.68, 0.96, 1.68], [1.23, 6.58, 5.05], [8.72, 3.66, 4.98], [8.56, 10.97, 6.07], [5.7, 7.25, 5.54], [1.36, 5.46, 7.58], [7.15, 7.94, 2.68], [10.22, 4.74, 6.93], [3.75, 8.2, 0.79], [0.64, 5.93, 2.48], [0.75, 4.21, 0.48], [9.85, 8.77, 6.06], [2.71, 8.69, 3.13], [0.96, 9.55, 5.07], [2.22, 1.44, 2.85], [10.62, 6.47, 8.89], [7.27, 9.02, 7.22], [9.33, 7.13, 10.98], [6.65, 7.66, 9.38], [5.76, 4.63, 5.89], [6.68, 3.31, 8.0], [10.23, 10.89, 10.65], [0.2, 11.25, 8.39]], "Si": [[7.71, 2.49, 4.52], [3.33, 1.07, 3.98], [6.02, 6.2, 9.66], [8.51, 5.75, 11.27], [9.29, 5.0, 5.61], [10.78, 7.35, 10.25], [10.92, 3.72, 10.81], [6.27, 0.35, 9.6], [6.79, 6.41, 2.38], [2.49, 9.44, 4.56], [10.67, 10.24, 9.24], [8.75, 9.62, 6.96], [1.2, 5.7, 0.99], [5.77, 2.09, 2.35], [4.37, 7.69, 6.37], [6.18, 8.87, 8.42], [10.56, 0.74, 0.31], [2.71, 2.96, 6.37], [10.75, 9.18, 4.73], [4.14, 6.63, 0.72], [6.78, 9.49, 2.55], [2.07, 5.71, 6.11], [7.8, 0.22, 0.83], [7.55, 2.02, 7.42], [11.17, 5.2, 8.12], [2.14, 0.71, 1.4], [0.09, 6.48, 3.88], [6.58, 5.91, 5.33], [5.46, 4.17, 7.42], [3.66, 9.31, 1.95], [4.19, 2.34, 11.09], [8.6, 11.07, 4.45]]}}, "density": {"method": "The volume that VASP's r²SCAN+rVV10 gave after the learned potential's quench.", "known_error": "It was 4% from the measured density (root mean square) in 45 oxide glasses and dense films.", "g_per_cm3": 2.28}, "thermal_conductivity": {"method": "Calculated by the harmonic theory of Allen and Feldman, in r²SCAN+rVV10 without spin, by our plane-wave PAW DFT code. That relaxed the cell's atoms again at its volume, to 0.003 eV/Å, and found its force constants by perturbation theory, at 500 eV and Γ. They were interpolated to 4×4×4 wavevectors, with the long-ranged forces of the Born charges. A mode's diffusivity sums its couplings to the others by the heat flux, and we gave that sum's delta function a Gaussian's standard deviation of 1.5 meV, which is four spacings of the lower half of the modes. The modes have Bose–Einstein statistics, and the structure is frozen at every temperature. Anharmonicity, the long free paths of sound waves, any electrons' heat and a film's interfaces are left out.", "known_error": "It usually reads low, and it failed its check on films. For about 55 bulk oxide glasses at room temperature, it gave a median 0.8 of the measured value, and 0.65 to 1.1 for eight in ten. About a quarter of those were measured as diffusivities, which we multiplied by our own heat capacities. For 19 oxide and nitride films the median was 0.8 too, but that range was 0.5 to 1.6, and it predicted the changes between one laboratory's films no better than assuming none. In–Zn and In–Ga–Zn oxides read 0.45 to 0.75, and no oxide of Hf or Zr could be checked. Other temperatures are nearly unchecked, and the cold values can be much lower still, as Si₃N₄'s was at 100 K.", "at_300_k_w_per_m_k": 1.06, "along_x_y_and_z_at_300_k_w_per_m_k": [1.13, 0.926, 1.14], "by_temperature_w_per_m_k": {"100 K": 0.545, "150 K": 0.748, "200 K": 0.888, "250 K": 0.988, "300 K": 1.06, "400 K": 1.17, "500 K": 1.23, "600 K": 1.27}}, "dielectric_response": {"method": "Perturbation theory in r²SCAN+rVV10 by our DFT code, on a shifted 2×2×2 mesh, with the ions' part from the harmonic modes at Γ. One soft mode can dominate that part in a cell.", "known_error": "These weren't themselves checked against measurements. In 356 oxide cells both constants were a median 2% above those of a method in VASP, whose static constant erred by about 25% against measured oxides. That one was 1.6 to 1.8 times too high for five of nine films with much La or Zr, and only 0.4 to 0.6 of the four highest measured constants, those of Nb₂O₅, SrTa₂O₆, LaLuO₃ and a bismuth borate.", "electronic_dielectric_constant": 2.19, "static_dielectric_constant": 4.27, "mean_born_charges_e": {"Mg": 2.01, "O": -1.64, "Si": 3.25}}, "run_times": ["r²SCAN+rVV10 relaxation, perturbation theory with a field and Allen–Feldman sums in our DFT code (100 atoms): 447 s on 16 vCPUs (AMD EPYC)."]}